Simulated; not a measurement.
{"formula": "PtAg6Au", "space_group": "P4/mmm", "property": "Mössbauer parameters", "of": {"nucleus": "197Au"}, "method": {"name": "r²SCAN", "program": "dft", "known_error": "Those of linear gold(I) were 11 to 38% too small, and those of square-planar gold(III) up to 1.9 mm/s off, most of all where the measured one is near zero."}, "notes": ["Spin–orbit coupling is left out, which can move the gradients at and beside Pt and Au. In our tests it moved some heavy elements' by next to nothing, and Bi's in Bi₂Se₃ by over half."], "structure": {"cell": {"a": 4.077, "c": 8.155}, "sites": [["Pt", "1a", 0, 0, 0], ["Ag", "1c", 0.5, 0.5, 0], ["Ag", "1d", 0.5, 0.5, 0.5], ["Ag", "4i", 0, 0.5, 0.2461], ["Au", "1b", 0, 0, 0.5]], "relaxed_in": "r²SCAN", "starting_structure": "a calculated one from the Alexandria database"}, "values": {"sites": {"Au": {"isomer_shift_mm_per_s": null, "quadrupole_splitting_mm_per_s": -0.1, "Vzz_1e21_V_per_m2": -0.93, "asymmetry": 0, "Vzz_axis": "along c"}}}, "ground_state": {"method": "r²SCAN", "program": "dft", "energy_above_hull_meV_per_atom": 7, "magnetic_order": "none"}, "notes_on_the_results": {"notes": ["The parameters are for atoms at rest. Velocities are for the γ ray of 77.3 keV. The splitting has the sign of eQVzz, for the ground level's tabulated quadrupole moment Q of +547 mb (Stone, IAEA, INDC(NDS)-0833, 2021).", "At Au the isomer shift comes out as +1.05 mm/s.", "At Au, a coarser mesh of k-points changes the quadrupole splitting by 0.02 mm/s.", "By Löwdin's projections in the DFT code, Au's d orbitals hold 9.80 electrons, and dxy + dx²−y² − (dxz + dyz)/2 − dz² is 0.00, with z along the axis of Vzz. These counts move charge from anions to cations, so they compare only between sites with like neighbours, and to about 0.03 electron. A positive imbalance makes Vzz more positive, but uneven p orbitals, which aren't counted, often outweigh it.", "The isomer shift is against a source in Pt, from the density at the nucleus by a straight line that is fitted to the measured shifts of 12 sites. It misses those by nearly a fifth of their range, so the shift isn't given as a value."]}, "run_times": {"this_property": ["r²SCAN single point with electric field gradients (8 atoms, 2,744 k-points): 45 s on 4 vCPUs (Intel Xeon).", "r²SCAN single point with electric field gradients on a coarser k-mesh as a check (8 atoms, 1,352 k-points): 72 s on 4 vCPUs (Intel Xeon).", "r²SCAN single point (8 atoms, 648 k-points): 19 s on 4 vCPUs (AMD EPYC).", "Together these used 9.1 vCPU-minutes."]}}